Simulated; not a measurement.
{"formula": "KNa2AcBr6", "space_group": "R3", "property": "electric field gradients and quadrupole couplings", "method": {"name": "r²SCAN+rVV10", "program": "dft", "known_error": "In our tests on 74 crystals, 83 quadrupole couplings of various elements lay typically 10% from the measured ones, and within 25% four times in five, though small ones can be far off."}, "notes": ["The gradients are for atoms at rest. Vzz is the tensor's principal value of largest size. A coupling is the size of eQVzz/h, for the isotope's tabulated quadrupole moment Q (Stone, IAEA, INDC(NDS)-0833, 2021). A site's number counts its element's sites in the structure's order.", "We haven't compared a gradient at Ac with measurement, so the known error doesn't cover it.", "The values leave out spin–orbit coupling.", "The remaining notes are on the crystal's structure and ground state.", "The gap of a halide in r²SCAN+rVV10 is typically 25 to 35% too narrow, by our tests.", "With spin–orbit coupling a gap in r²SCAN+rVV10 is usually too narrow, so it needn't be nearer the real one than the gap without."], "caution": "Some of these results are doubtful; see the notes after them.", "values": {"sites": {"K": {"Vzz_1e21_V_per_m2": 0.75, "asymmetry": 0.0, "isotope": "39K", "quadrupole_coupling_size_MHz": 1.09, "highest_NQR_line_MHz": 0.547}, "Na1": {"Vzz_1e21_V_per_m2": 0.042, "asymmetry": 0.0, "isotope": "23Na", "quadrupole_coupling_size_MHz": 0.106, "highest_NQR_line_MHz": 0.053}, "Na2": {"Vzz_1e21_V_per_m2": 0.051, "asymmetry": 0.0, "isotope": "23Na", "quadrupole_coupling_size_MHz": 0.127, "highest_NQR_line_MHz": 0.064}, "Ac": {"Vzz_1e21_V_per_m2": 6.6, "asymmetry": 0.0}, "Br1": {"Vzz_1e21_V_per_m2": 5.02, "asymmetry": 1.0, "isotope": "79Br", "quadrupole_coupling_size_MHz": 37.5, "highest_NQR_line_MHz": 21.6}, "Br2": {"Vzz_1e21_V_per_m2": -4.86, "asymmetry": 0.77, "Vzz_axis": "at 72° to its shortest bond (to Na)", "isotope": "79Br", "quadrupole_coupling_size_MHz": 36.3, "highest_NQR_line_MHz": 19.8}}}, "structure": {"cell": {"a": 7.643, "c": 20.312}, "sites": [["K", "3a", 0, 0, 0], ["Na", "3a", 0, 0, 0.2043], ["Na", "3a", 0, 0, 0.7113], ["Ac", "3a", 0, 0, 0.5128], ["Br", "9b", 0.0321, 0.3465, 0.7819], ["Br", "9b", 0.0675, 0.7193, 0.2805]], "relaxed_in": "r²SCAN+rVV10", "starting_structure": "a calculated one from the Alexandria database"}, "ground_state": {"method": "r²SCAN+rVV10", "program": "dft", "energy_above_hull_meV_per_atom": 70, "magnetic_order": "none"}, "notes_on_the_results": {"notes": ["By Löwdin's projections, Br1's p orbital along the axis of Vzz holds 1.80 electrons, and the two across it 1.87 each on average; Br2's p orbital along the axis of Vzz holds 1.89 electrons, and the two across it 1.84 each on average. These counts move charge from anions to cations, so they compare only between sites with like neighbours, and to about 0.03 electron. In our tests an imbalance of under 0.2 electron followed the gradient poorly.", "Where the asymmetry is near 1, Vzz's sign and axis say little."]}, "run_times": {"this_property": ["r²SCAN+rVV10 single point with electric field gradients (10 atoms, 5×5×5 k-mesh): 80 s on 4 vCPUs (Intel Xeon).", "r²SCAN+rVV10 single point (10 atoms, 5×5×5 k-mesh): 88 s on 4 vCPUs (Intel Xeon).", "Together these used 11 vCPU-minutes."]}}